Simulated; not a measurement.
{"formula": "C", "space_group": "Fd-3m", "property": "Seebeck coefficient against doping and temperature", "of": {"carriers": "holes"}, "method": {"name": "Boltzmann equation at a constant relaxation time, on r²SCAN's bands with spin–orbit coupling", "program": "The DFT code and BoltzTraP2 26.3.1", "known_error": "In our only tests with gaps over 1 eV in r²SCAN, on three oxides and TiCoSb, whose gaps reach 2.2 eV, it fell short of all 14 measured coefficients, typically by a third."}, "notes": ["BoltzTraP2 interpolated the bands from 342 k-points that symmetry leaves distinct, and misses further points near the edges by about 1 meV.", "Each mass is that of one parabolic band with as many holes and the same conductivity or Seebeck coefficient.", "While one sign of carrier conducts, the coefficient depends on how the relaxation time changes with energy, and not on its length. The second set of values has scattering in proportion to the density of states, which in doped crystals missed measurements by more, nearly always falling short, and sometimes had the wrong sign.", "The highest power factor is sought among the dopings of 10¹⁷ to 10²¹ per cm³ that give the coefficient the carriers' own sign, and leave the Fermi level within 0.5 eV of the gap.", "Doping only moves the Fermi level in the static crystal's bands, which is crude at 10²¹ per cm³. Phonon drag and polarons are left out, and whether the crystal can be so doped or so heated isn't calculated.", "The remaining notes are on the crystal's structure and ground state.", "A real form can lie above another if it is made at high pressure or temperature. DFT can also misrank two forms, as r²SCAN puts rutile above anatase, and hcp Co above bcc.", "The gap in r²SCAN is typically 20 to 30% too narrow, by our tests."], "caution": "The crystal's structure or ground state is in some doubt; see the notes after the results.", "structure": {"origin_choice": 2, "cell": {"a": 3.56}, "sites": [["C", "8a", 0.125, 0.125, 0.125]], "relaxed_in": "r²SCAN", "starting_structure": "a measured one from the Crystallography Open Database"}, "values": {"net_doping_per_cm3": [1e+18, 1e+19, 1e+20, 1e+21], "seebeck_coefficient_microvolt_per_K": {"300 K": [525, 328, 146, 38], "600 K": [614, 416, 224, 74], "900 K": [667, 469, 274, 106]}, "seebeck_coefficient_with_scattering_by_density_of_states_microvolt_per_K": {"300 K": [470, 277, 110, 24], "600 K": [566, 368, 182, 49], "900 K": [619, 421, 229, 73]}, "conductivity_over_relaxation_time_1e18_per_ohm_m_s": {"300 K": [0.061, 0.61, 6.1, 58], "600 K": [0.06, 0.6, 6.0, 58], "900 K": [0.06, 0.6, 5.9, 57]}, "fermi_level_below_the_valence_band_top_eV": {"300 K": [-0.09, -0.03, 0.06, 0.28], "600 K": [-0.24, -0.11, 0.02, 0.28], "900 K": [-0.4, -0.22, -0.03, 0.26]}, "conductivity_mass_in_electron_masses": {"300 K": [0.46, 0.46, 0.46, 0.48], "600 K": [0.47, 0.47, 0.47, 0.49], "900 K": [0.47, 0.47, 0.47, 0.49]}, "seebeck_mass_in_electron_masses": {"300 K": [1.3, 1.3, 1.3, 1.3], "600 K": [1.3, 1.3, 1.3, 1.3], "900 K": [1.3, 1.3, 1.3, 1.3]}, "highest_power_factor_over_relaxation_time_1e10_W_per_m_K2_s": {"300 K": 13, "600 K": 37, "900 K": 66}, "doping_at_that_power_factor_per_cm3": {"300 K": 1e+20, "600 K": 4e+20, "900 K": 6e+20}, "seebeck_coefficient_at_that_power_factor_microvolt_per_K": {"300 K": 133, "600 K": 132, "900 K": 134}, "gap_of_these_bands_eV": 4.36}, "ground_state": {"method": "r²SCAN", "program": "dft", "energy_above_hull_meV_per_atom": 113, "magnetic_order": "none"}, "notes_on_the_results": {"notes": ["The bands have a gap of 4.36 eV, against a gap of 4.36 eV without spin–orbit coupling.", "Within 0.3 eV of their top, the valence bands have maxima at Γ (one valley, shared by 3 bands).", "The remaining notes are on the crystal's structure and ground state.", "Another structure of this formula, a measured one (COD 1200018) in space group R-3m, whose strongest bonds, judged by their lengths, form layers, lies 113 meV per atom below the crystal."]}, "run_times": {"this_property": ["r²SCAN+SOC single point with band energies, 4 runs (2 atoms, 9×9×9 k-mesh): from 2 s (bands at 120 k-points) to 3 s (bands at 123 k-points) on 4 vCPUs, summing to 9 s.", "BoltzTraP2, band interpolation and Boltzmann transport (2 atoms, 5 bands, 342 irreducible k-points): 99 s on 4 vCPUs (AMD EPYC).", "BoltzTraP2, band interpolation and search for valleys (2 atoms, 5 bands, 342 irreducible k-points): 90 s on 4 vCPUs (AMD EPYC).", "Together these used 13 vCPU-minutes."]}}